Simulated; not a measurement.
{"formula": "Li4Fe2Ti3V3O16", "space_group": "P1", "property": "Bader charges", "method": {"name": "r²SCAN+U (U = 2.5 eV on Fe, 1.4 eV on Ti and 1 eV on V), with Bader's analysis of the density", "program": "our DFT code", "known_error": "In our tests on over 100 crystals, our DFT code's and VASP's mean charges of an element differed by 0.01 e in the median, and by about 0.3 e at most, in perchlorates, where our DFT code's match a calculation with all the electrons."}, "notes": ["Sites are numbered by element in the order of the structure's list, and are given only where an element's atoms differ by 0.05 e or more.", "A Bader charge is not an oxidation state: in a salt it's usually smaller, and in an alloy it also counts how the atoms share the space.", "Our own script averages the atoms' charges, and gives any maximum of the density on a bond between two like atoms of a non-metal or metalloid to those atoms.", "The remaining notes are on the crystal's structure and ground state.", "In our tests on oxides, the gap in r²SCAN with a U missed measured ones by 0.5 eV on average, and was about as often too wide as too narrow.", "r²SCAN+U can choose the wrong magnetic order, or give one to a crystal that really has none."], "caution": "The crystal's structure or ground state is in some doubt; see the notes after the results.", "structure": {"cell": {"a": 5.827, "b": 5.863, "c": 9.529, "alpha": 89.83, "beta": 90.05, "gamma": 119.71}, "sites": [["Li", "1a", 0, 0, 0], ["Li", "1a", 0.0098, 0.0135, 0.5037], ["Li", "1a", 0.3348, 0.6718, 0.4005], ["Li", "1a", 0.6707, 0.3474, 0.9012], ["Fe", "1a", 0.338, 0.6767, 1.0004], ["Fe", "1a", 0.6779, 0.3523, 0.5008], ["Ti", "1a", 0.1697, 0.3502, 0.7296], ["Ti", "1a", 0.3437, 0.1796, 0.2239], ["Ti", "1a", 0.8351, 0.1793, 0.2233], ["V", "1a", 0.1947, 0.8517, 0.7177], ["V", "1a", 0.6614, 0.8397, 0.7136], ["V", "1a", 0.8331, 0.667, 0.2158], ["O", "1a", 0.0068, 0.0138, 0.3192], ["O", "1a", 0.0107, 0.0124, 0.816], ["O", "1a", 0.0393, 0.5272, 0.8419], ["O", "1a", 0.1644, 0.3301, 0.1063], ["O", "1a", 0.1646, 0.8419, 0.1082], ["O", "1a", 0.3226, 0.6618, 0.605], ["O", "1a", 0.3356, 0.1723, 0.6084], ["O", "1a", 0.479, 0.9746, 0.841], ["O", "1a", 0.4846, 0.5297, 0.8422], ["O", "1a", 0.5168, 0.4827, 0.3431], ["O", "1a", 0.5205, 0.0408, 0.3402], ["O", "1a", 0.6598, 0.3214, 0.1074], ["O", "1a", 0.6769, 0.8427, 0.1075], ["O", "1a", 0.8377, 0.1702, 0.6083], ["O", "1a", 0.849, 0.6901, 0.6102], ["O", "1a", 0.9651, 0.4822, 0.3427]], "relaxed_in": "r²SCAN+U (U = 2.5 eV on Fe, 1.4 eV on Ti and 1 eV on V)", "starting_structure": "a calculated one from the Materials Project"}, "values": {"mean_charges_e": {"Li": 0.89, "Fe": 1.94, "Ti": 2.35, "V": 2.03, "O": -1.29}, "charges_of_unlike_sites_e": {"V1": 2.13, "V2": 2.01, "V3": 1.95, "O1": -1.31, "O2": -1.29, "O3": -1.27, "O4": -1.32, "O5": -1.31, "O6": -1.26, "O7": -1.29, "O8": -1.23, "O9": -1.28, "O10": -1.29, "O11": -1.27, "O12": -1.28, "O13": -1.31, "O14": -1.3, "O15": -1.29, "O16": -1.29}, "mean_basin_volumes_Å3": {"Li": 2.9, "Fe": 8.1, "Ti": 6.7, "V": 7.4, "O": 13.3}}, "ground_state": {"method": "r²SCAN+U", "program": "our DFT code", "energy_above_hull_meV_per_atom": 37, "magnetic_order": "ferrimagnetic", "kind_of_order_is_decided_in_this_method": false}, "notes_on_the_results": {"notes": ["The remaining notes are on the crystal's structure and ground state.", "The crystal's structure is within 0.1 Å of space group Cm.", "The magnetic order is undecided, since the lowest states are too close to rank with confidence."]}, "run_times": {"this_property": ["Our DFT code, r²SCAN+U single point with Bader charges (28 atoms, 168 k-points, spin-polarised): 3.1 min on 16 vCPUs (Intel Xeon)."]}}